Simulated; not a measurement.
{"formula": "Mg2OsH6", "space_group": "Fm-3m", "property": "Seebeck coefficient against doping and temperature", "of": {"carriers": "holes"}, "method": {"name": "Boltzmann equation at a constant relaxation time, on r²SCAN's bands with spin–orbit coupling", "program": "The DFT code and BoltzTraP2 26.3.1", "known_error": "In our only tests with gaps over 1 eV in r²SCAN, on three oxides and TiCoSb, whose gaps reach 2.2 eV, it fell short of all 14 measured coefficients, typically by a third."}, "notes": ["BoltzTraP2 interpolated the bands from 88 k-points that symmetry leaves distinct, and misses further points near the edges by about 1 meV.", "Each mass is that of one parabolic band with as many holes and the same conductivity or Seebeck coefficient.", "While one sign of carrier conducts, the coefficient depends on how the relaxation time changes with energy, and not on its length. The second set of values has scattering in proportion to the density of states, which in doped crystals missed measurements by more, nearly always falling short, and sometimes had the wrong sign.", "Doping only moves the Fermi level in the static crystal's bands, which is crude at 10²¹ per cm³. Phonon drag and polarons are left out, and whether the crystal can be so doped or so heated isn't calculated.", "The remaining notes are on the crystal's structure and ground state.", "The gap in r²SCAN is typically 20 to 30% too narrow, by our tests.", "With spin–orbit coupling a gap in r²SCAN is usually too narrow, so it needn't be nearer the real one than the gap without."], "caution": "Some of these results are doubtful; see the notes after them.", "values": {"net_doping_per_cm3": [1e+18, 1e+19, 1e+20, 1e+21], "seebeck_coefficient_microvolt_per_K": {"300 K": [787, 589, 392, 202], "600 K": [862, 664, 465, 268], "900 K": [891, 693, 495, 296]}, "seebeck_coefficient_with_scattering_by_density_of_states_microvolt_per_K": {"300 K": [735, 536, 340, 158], "600 K": [845, 647, 449, 259], "900 K": [895, 697, 499, 303]}, "conductivity_over_relaxation_time_1e18_per_ohm_m_s": {"300 K": [0.0055, 0.055, 0.54, 5.3], "600 K": [0.0048, 0.048, 0.48, 4.7], "900 K": [0.0044, 0.044, 0.44, 4.3]}, "fermi_level_below_the_valence_band_top_eV": {"300 K": [-0.17, -0.11, -0.05, 0.02], "600 K": [-0.4, -0.28, -0.16, -0.04], "900 K": [-0.65, -0.47, -0.29, -0.1]}, "conductivity_mass_in_electron_masses": {"300 K": [5.2, 5.2, 5.2, 5.3], "600 K": [5.9, 5.9, 5.9, 6.0], "900 K": [6.4, 6.4, 6.4, 6.5]}, "seebeck_mass_in_electron_masses": {"300 K": [9.7, 9.7, 9.7, 9.8], "600 K": [8.7, 8.7, 8.7, 8.5], "900 K": [7.3, 7.3, 7.3, 7.1]}, "highest_power_factor_over_relaxation_time_1e10_W_per_m_K2_s": {"300 K": 22, "600 K": 34, "900 K": 38}, "doping_at_that_power_factor_per_cm3": {"300 K": 1e+21, "600 K": 1e+21, "900 K": 1e+21}, "seebeck_coefficient_at_that_power_factor_microvolt_per_K": {"300 K": 202, "600 K": 268, "900 K": 296}, "gap_of_these_bands_eV": 3.67}, "structure": {"cell": {"a": 6.644}, "sites": [["Mg", "8c", 0.25, 0.25, 0.25], ["Os", "4a", 0, 0, 0], ["H", "24e", 0.2534, 0, 0]], "relaxed_in": "r²SCAN", "starting_structure": "a calculated one from the Materials Project"}, "ground_state": {"method": "r²SCAN", "program": "dft", "energy_above_hull_meV_per_atom": 0, "magnetic_order": "none"}, "notes_on_the_results": {"notes": ["The holes are so heavy that they may hop rather than move in bands, which the calculation assumes.", "The bands have a gap of 3.67 eV, against a gap of 3.83 eV without spin–orbit coupling.", "Within 0.3 eV of their top, the valence bands have maxima at X (3 valleys). Valleys with a barrier of under 15 meV between them count as one.", "The highest power factor is sought among the dopings of 10¹⁷ to 10²¹ per cm³ that give the coefficient the carriers' own sign, and leave the Fermi level within 0.5 eV of the gap. At 300, 600 and 900 K it is still rising at one of those limits."]}, "run_times": {"this_property": ["r²SCAN+SOC single point with band energies, 2 runs (9 atoms, 5×5×5 k-mesh): 6 s (bands at 29 k-points) and 7 s (bands at 30 k-points) on 4 vCPUs (AMD EPYC).", "r²SCAN+SOC single point with band energies (9 atoms, 5×5×5 k-mesh, bands at 53 k-points): 6 s on 16 vCPUs (AMD EPYC).", "BoltzTraP2, band interpolation and Boltzmann transport (9 atoms, 5 bands, 88 irreducible k-points): 8 s on 4 vCPUs (AMD EPYC).", "BoltzTraP2, band interpolation and search for valleys (9 atoms, 5 bands, 88 irreducible k-points): 3 s on 4 vCPUs (AMD EPYC).", "Together these used 3.2 vCPU-minutes."]}}